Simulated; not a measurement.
{"material": "amorphous SiO₂/largely crystalline HfO₂ with an oxide layer of Ce, at 3.6×10¹⁴ cations/cm²", "family": "thinner and thicker dipole layers between amorphous silica and largely crystalline hafnia", "design": {"dopant": "Ce", "codopant": null, "share": 50, "cations": 4}, "added_cations_1e14_per_cm2": {"Ce": 3.63}, "method": "Learned potentials made this structure. NEP89 quenched the two films, and PET-MAD relaxed them, and then, with every mass set to 25 u, melted the middle of the stack at 5000 K, held it at 3200 K for 4.5 ps, cooled it to 1400 K in 9 ps and then to 100 K, and relaxed it. r²SCAN at 500 eV (PAW, Γ point, dipole correction) then relaxed it for up to 12 steps, towards 0.12 eV/Å. Atoms tagged 0 stayed where the potentials put them, and those tagged 2 moved as one body. The undoped stacks' and crystalline oxides' values were calculated beforehand in the DFT code, with the same PAW files. A threshold shift is the vacuum step of a blank, which is the same stack with a layer of HfO₂, less this stack's. The blank's layer has as many cations as this one. What HSE06 adds to the blank is taken from a blank with eight. No cell was tested for whether bonds still join the silica to the hafnia.", "check_against_measurements": "At this dose the method failed its check. With La, Al and Y, mean shifts from the blank were 0.165 V off, where predicting no shift gives 0.166, though the three came out in the measured order. From the stack with no layer, which wasn't the check's zero, they were 0.05 V off. The measured values were interpolated or scaled from other doses, and the other elements and quantities are unchecked at this one. No measured shift was compared for Ce.", "limits": "There is no silicon channel, gate metal or fixed charge, and the layer was put at the interface by hand. The potentials have no explicit long-range electrostatics. PET-MAD's energies favour large dipoles more than r²SCAN's do, so it probably exaggerates differences between layers. The slab's free faces can set its gap. The melt's height is fixed by an assumed volume for each oxide, which the added thickness mostly repeats.", "note": "This is one small glass. Its step scatters from glass to glass by 0.6 to 1.2 V, depending on the layer, so only the mean of many is a prediction. A state's shares are as the DFT code divides it among the atoms, and another division would give other shares.", "zero_of_the_shifts": "The blank only adds HfO₂ to HfO₂, which should shift nothing, yet its vacuum step lies 0.21 ± 0.05 V from that of the stack with no layer, for an unknown cause. So the zero of these shifts is unsure by about that much, and those from the blank were mostly more negative than the measured ones.", "threshold_shift_of_all_cells_V": {"mean": -0.343, "standard_error": 0.061, "cells": 125, "mean_from_the_stack_with_no_layer": -0.133}, "r2SCAN": {"vacuum_step_hafnia_less_silica_eV": -0.643, "slab_gap_eV": 1.204, "highest_filled_state_shares": {"Si": 0.0, "O": 0.95, "Hf": 0.04, "Ce": 0.0}, "lowest_empty_state_shares": {"Si": 0.0, "O": 0.04, "Hf": 0.0, "Ce": 0.95}, "threshold_shift_V": 0.041, "largest_force_left_eV_per_angstrom": 0.092, "dopants": {"Ce": {"effective_coordination_number": 3.86, "oxygen_bond_angstrom": 2.17, "share_of_its_oxygens_on_Si": 0.29, "share_of_its_oxygens_on_Hf": 0.71}}, "Si_O_Si_bridges": 43, "oxygens_on_one_Si": 10, "O_O_bonds": 0}, "structure_from_the_learned_potentials": {"cell_angstrom": [10.5, 10.5, 28.0], "elements": "Si Si O O O O O Si O O Si O O O Si O O O Si O O Si Si O O O O Si O O O O Si O Si O Si O Si O O O O O Si O Si Si Si O O Si Si O O O O O O Si O O O O O Si O Si Si O Si O O O O Hf O Hf Hf Hf O O O O O O Hf Hf Hf O O O Hf Hf Hf O O O O O Hf O O O O Hf Hf O O Hf O Hf O O O Hf Hf O O O Hf Hf O O Hf O Hf Hf O Hf O Hf O O O O O O O O O O O O Ce O Ce O Ce O O O O O O Ce", "tags": "000111010100000011001001000110110001111011011111100000000101101100010110222122122112112112122112112122221111222212121212121111222122111111112222111111111111", "positions_angstrom": [[7.484, 8.54, 6.229], [7.099, 0.85, 6.218], [1.597, 6.34, 5.887], [6.032, 10.142, 12.165], [4.804, 6.043, 11.452], [6.745, 7.801, 10.85], [4.735, 9.194, 8.896], [1.62, 7.711, 11.084], [6.748, 2.186, 5.351], [0.451, 0.341, 11.393], [2.865, 2.581, 6.354], [6.34, 3.605, 7.462], [8.898, 7.745, 6.276], [1.711, 3.65, 5.917], [1.023, 4.974, 6.528], [5.766, 0.5, 7.117], [2.442, 5.863, 14.715], [7.205, 5.559, 12.339], [5.43, 6.338, 5.993], [4.28, 2.982, 5.714], [9.712, 2.652, 11.472], [6.027, 9.98, 8.368], [9.657, 0.68, 8.048], [5.11, 2.866, 17.077], [5.428, 6.012, 7.608], [2.886, 7.628, 7.844], [1.308, 4.886, 8.13], [2.383, 4.235, 14.182], [1.48, 6.284, 10.339], [9.919, 5.189, 6.337], [6.76, 10.405, 9.734], [2.241, 7.414, 12.527], [6.574, 5.019, 8.245], [10.076, 2.051, 8.842], [5.82, 3.424, 5.921], [1.513, 2.898, 10.261], [6.93, 9.424, 11.033], [1.505, 1.132, 16.822], [2.933, 7.326, 13.991], [6.456, 7.503, 5.563], [3.742, 1.531, 10.448], [9.971, 4.622, 9.795], [7.07, 8.876, 7.777], [2.42, 8.588, 14.839], [6.387, 6.229, 11.087], [6.582, 5.178, 9.845], [6.694, 4.2, 13.119], [4.279, 4.509, 11.547], [9.981, 9.776, 10.758], [3.097, 2.569, 7.954], [2.08, 8.963, 5.758], [1.762, 10.338, 6.588], [2.645, 7.499, 6.239], [8.332, 1.097, 7.238], [2.472, 10.2, 8.032], [7.482, 9.965, 5.417], [10.321, 6.966, 8.287], [2.603, 8.699, 10.257], [4.007, 6.961, 5.55], [0.488, 5.75, 9.206], [3.244, 4.24, 12.748], [2.395, 1.121, 5.833], [9.598, 10.016, 9.186], [3.792, 4.074, 10.074], [0.201, 0.15, 6.917], [9.241, 6.435, 7.166], [7.943, 5.784, 7.857], [10.381, 3.05, 10.074], [3.154, 8.936, 8.766], [0.112, 8.306, 11.046], [3.011, 2.704, 9.598], [5.884, 4.93, 5.265], [5.556, 4.318, 20.718], [5.558, 7.819, 20.712], [8.083, 0.825, 20.913], [0.107, 7.785, 18.653], [8.081, 7.823, 20.91], [4.299, 0.818, 22.296], [5.842, 0.998, 18.445], [9.549, 4.321, 22.308], [2.829, 7.815, 20.903], [5.565, 3.545, 12.051], [4.84, 6.091, 16.798], [0.309, 0.831, 20.714], [5.69, 1.579, 14.182], [1.69, 2.505, 19.013], [4.301, 4.316, 22.301], [0.609, 1.891, 12.764], [8.032, 9.487, 16.563], [5.589, 2.57, 22.676], [6.924, 2.592, 19.131], [0.305, 4.319, 20.725], [9.549, 7.822, 22.297], [7.984, 4.259, 18.545], [0.679, 4.314, 18.497], [3.15, 2.564, 22.73], [0.955, 3.687, 13.684], [0.41, 4.682, 16.509], [0.341, 9.573, 22.659], [10.024, 0.892, 14.06], [1.718, 9.569, 21.192], [0.307, 7.817, 20.714], [2.833, 0.822, 20.905], [3.15, 9.566, 22.717], [9.539, 5.619, 18.496], [3.089, 2.496, 17.186], [6.458, 2.803, 15.732], [3.797, 7.702, 18.421], [8.4, 6.076, 22.729], [9.553, 0.822, 22.299], [5.56, 0.829, 20.716], [1.714, 2.569, 21.204], [1.1, 7.468, 16.922], [5.589, 9.57, 22.663], [9.606, 0.132, 17.154], [6.965, 6.071, 21.201], [5.908, 6.613, 15.26], [8.081, 4.322, 20.922], [7.744, 4.111, 16.623], [3.151, 6.071, 22.727], [5.74, 7.627, 18.448], [6.968, 9.573, 21.2], [8.894, 7.999, 17.707], [5.892, 4.601, 14.5], [0.271, 1.032, 18.504], [6.359, 8.187, 16.579], [4.298, 7.816, 22.291], [1.713, 6.066, 21.204], [8.402, 9.572, 22.728], [2.845, 6.384, 17.335], [0.34, 6.073, 22.675], [6.965, 2.572, 21.206], [1.527, 6.189, 19.082], [2.417, 1.048, 13.272], [6.589, 9.572, 18.879], [6.971, 0.95, 16.698], [6.834, 5.997, 19.038], [2.702, 4.422, 17.758], [0.962, 9.598, 18.994], [4.552, 7.3, 14.0], [8.402, 2.571, 22.735], [5.589, 6.07, 22.668], [0.341, 2.568, 22.678], [2.83, 4.318, 20.919], [0.798, 9.907, 15.535], [8.484, 9.732, 11.524], [7.839, 0.766, 13.41], [3.04, 3.247, 15.266], [4.311, 1.199, 12.557], [7.548, 9.792, 14.616], [7.735, 3.102, 13.669], [9.716, 8.681, 15.345], [3.966, 0.898, 18.102], [7.91, 6.493, 15.008], [9.652, 2.873, 18.554], [9.639, 6.189, 15.975]]}, "structure_after_r2SCAN": {"cell_angstrom": [10.5, 10.5, 28.0], "elements": "Si Si O O O O O Si O O Si O O O Si O O O Si O O Si Si O O O O Si O O O O Si O Si O Si O Si O O O O O Si O Si Si Si O O Si Si O O O O O O Si O O O O O Si O Si Si O Si O O O O Hf O Hf Hf Hf O O O O O O Hf Hf Hf O O O Hf Hf Hf O O O O O Hf O O O O Hf Hf O O Hf O Hf O O O Hf Hf O O O Hf Hf O O Hf O Hf Hf O Hf O Hf O O O O O O O O O O O O Ce O Ce O Ce O O O O O O Ce", "tags": "000111010100000011001001000110110001111011011111100000000101101100010110222122122112112112122112112122221111222212121212121111222122111111112222111111111111", "positions_angstrom": [[7.484, 8.54, 6.229], [7.099, 0.85, 6.218], [1.597, 6.34, 5.887], [6.022, 10.252, 12.143], [4.727, 6.171, 11.32], [6.707, 7.9, 10.794], [4.735, 9.194, 8.896], [1.545, 7.749, 11.051], [6.748, 2.186, 5.351], [0.431, 0.347, 11.417], [2.865, 2.581, 6.354], [6.34, 3.605, 7.462], [8.898, 7.745, 6.276], [1.711, 3.65, 5.917], [1.023, 4.974, 6.528], [5.766, 0.5, 7.117], [2.311, 6.015, 14.678], [7.105, 5.706, 12.308], [5.43, 6.338, 5.993], [4.28, 2.982, 5.714], [9.632, 2.632, 11.447], [6.027, 9.98, 8.368], [9.657, 0.68, 8.048], [4.881, 3.079, 17.028], [5.428, 6.012, 7.608], [2.886, 7.628, 7.844], [1.308, 4.886, 8.13], [2.274, 4.41, 14.098], [1.456, 6.298, 10.345], [9.919, 5.189, 6.337], [6.749, 10.472, 9.715], [2.08, 7.55, 12.534], [6.574, 5.019, 8.245], [10.076, 2.051, 8.842], [5.82, 3.424, 5.921], [1.48, 2.89, 10.292], [6.914, 9.508, 11.029], [1.262, 1.391, 16.746], [2.793, 7.478, 13.977], [6.456, 7.503, 5.563], [3.734, 1.572, 10.425], [9.956, 4.623, 9.788], [7.07, 8.876, 7.777], [2.298, 8.698, 14.887], [6.323, 6.332, 11.02], [6.568, 5.22, 9.838], [6.566, 4.379, 13.1], [4.195, 4.643, 11.488], [9.946, 9.809, 10.76], [3.097, 2.569, 7.954], [2.08, 8.963, 5.758], [1.762, 10.338, 6.588], [2.645, 7.499, 6.239], [8.332, 1.097, 7.238], [2.472, 10.2, 8.032], [7.482, 9.965, 5.417], [10.321, 6.966, 8.287], [2.563, 8.711, 10.24], [4.007, 6.961, 5.55], [0.48, 5.748, 9.204], [3.156, 4.482, 12.69], [2.395, 1.121, 5.833], [9.575, 10.031, 9.185], [3.717, 4.127, 10.039], [0.201, 0.15, 6.917], [9.241, 6.435, 7.166], [7.943, 5.784, 7.857], [10.344, 3.054, 10.069], [3.154, 8.936, 8.766], [0.032, 8.315, 10.987], [2.98, 2.733, 9.59], [5.884, 4.93, 5.265], [5.292, 4.611, 20.633], [5.294, 8.112, 20.627], [7.819, 1.118, 20.828], [-0.141, 8.063, 18.593], [7.816, 8.116, 20.824], [4.035, 1.111, 22.211], [5.569, 1.273, 18.412], [9.285, 4.614, 22.223], [2.565, 8.108, 20.818], [5.475, 3.689, 12.016], [4.606, 6.332, 16.738], [0.044, 1.124, 20.629], [5.64, 1.793, 14.082], [1.448, 2.786, 18.92], [4.036, 4.609, 22.216], [0.638, 1.976, 12.717], [7.775, 9.787, 16.511], [5.325, 2.863, 22.59], [6.671, 2.882, 19.048], [0.041, 4.612, 20.64], [9.285, 8.115, 22.212], [7.74, 4.541, 18.498], [0.446, 4.601, 18.394], [2.886, 2.857, 22.645], [0.884, 3.817, 13.543], [0.187, 4.956, 16.412], [0.077, 9.866, 22.574], [9.983, 1.073, 14.009], [1.453, 9.862, 21.106], [0.043, 8.11, 20.629], [2.569, 1.114, 20.82], [2.886, 9.859, 22.632], [9.303, 5.914, 18.374], [2.843, 2.744, 17.133], [6.254, 3.005, 15.724], [3.549, 7.99, 18.305], [8.135, 6.37, 22.644], [9.288, 1.115, 22.214], [5.296, 1.122, 20.631], [1.449, 2.862, 21.119], [0.842, 7.769, 16.851], [5.324, 9.862, 22.578], [9.37, 0.403, 17.083], [6.701, 6.364, 21.116], [5.704, 6.804, 15.214], [7.816, 4.615, 20.836], [7.476, 4.383, 16.575], [2.886, 6.364, 22.642], [5.489, 7.905, 18.362], [6.704, 9.866, 21.115], [8.658, 8.291, 17.639], [5.717, 4.776, 14.441], [0.016, 1.332, 18.427], [6.156, 8.422, 16.472], [4.034, 8.109, 22.206], [1.449, 6.359, 21.118], [8.138, 9.865, 22.642], [2.604, 6.655, 17.236], [0.075, 6.366, 22.59], [6.701, 2.865, 21.121], [1.283, 6.474, 18.984], [2.419, 1.184, 13.248], [6.333, 9.844, 18.78], [6.74, 1.19, 16.679], [6.598, 6.286, 18.948], [2.476, 4.692, 17.665], [0.7, 9.884, 18.891], [4.409, 7.479, 13.898], [8.137, 2.864, 22.65], [5.325, 6.363, 22.583], [0.077, 2.861, 22.593], [2.565, 4.61, 20.834], [0.624, 10.041, 15.592], [8.46, 9.809, 11.526], [7.866, 1.072, 13.271], [2.903, 3.425, 15.192], [4.312, 1.256, 12.522], [7.457, 10.2, 14.555], [7.656, 3.324, 13.64], [9.488, 8.922, 15.29], [3.698, 1.142, 18.046], [7.681, 6.726, 14.879], [9.409, 3.164, 18.477], [9.363, 6.485, 15.956]]}, "run_times": ["melt and quench of 2 cells with the learned potential PET-MAD, 64 runs (156 atoms): 2,606 to 5,207 s each on 4 vCPUs (AMD EPYC, Intel Xeon).", "r²SCAN relaxation, 128 runs (156 atoms): 310 to 4,120 s each on 16 vCPUs (AMD EPYC, Intel Xeon).", "HSE06 single point, 4 runs (156 atoms): 414 to 1,351 s each on 16 vCPUs (AMD EPYC)."]}